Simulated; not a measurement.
{"formula": "Sr2AuN", "space_group": "Cmcm", "property": "dilute substitutional solute", "of": {"solute": "Cu"}, "method": {"name": "r²SCAN supercell, relaxed in a fixed cell and corrected for its strain", "program": "dft", "known_error": "In pure non-magnetic metals, plain r²SCAN missed 22 measured heats of solution by 0.13 eV on average and up to 0.5, 32 changes of volume by 0.6 Å³ and up to 3.8, with transition metals' the worst, and 18 bindings with a vacancy by 0.07 eV and up to 0.2, and all three heats at saturation were 0.3 to 0.7 eV too high; no compound was checked."}, "notes": ["One atom of Cu took the place of one of Au or N or Sr in a supercell of 72 atoms that repeats every 11.1 Å, and the atoms were relaxed in the fixed cell. Each of four unlike sites was calculated.", "An element's sites are numbered in the order in which the structure lists them.", "The values leave out spin–orbit coupling."], "caution": "Some of these results are doubtful; see the notes after them.", "structure": {"cell": {"a": 3.751, "b": 19.083, "c": 5.252}, "sites": [["Sr", "4c", 0, 0.1003, 0.25], ["Sr", "4c", 0, 0.2854, 0.25], ["Au", "4c", 0, 0.4602, 0.25], ["N", "4c", 0, 0.6921, 0.25]], "relaxed_in": "r²SCAN", "starting_structure": "a measured one from the Crystallography Open Database"}, "values": {"replaces": "Au", "heat_of_solution_from_its_element_eV": 0.56, "chemical_potential_of_the_replaced_atom_for_that_heat_from_its_element_eV": -0.93, "heat_of_solution_at_saturation_eV": 0.94, "change_of_volume_Å3_per_solute_atom": -0.6}, "ground_state": {"method": "r²SCAN", "program": "dft", "energy_above_hull_meV_per_atom": 3, "magnetic_order": "none"}, "notes_on_the_results": {"notes": ["Its heat of solution on Au is 0.56 eV, counted from fcc Cu (space group Fm-3m). By these energies the host can't form from its gas at 1000 K and 1 bar, so that is in the growth that needs the least of it, with a chemical potential, counted from the element at 0 K, of −0.93 eV for Au, in equilibrium with solid SrAu from the Materials Project, solid SrN from the Materials Project and solid Sr₈AuN₄ from Alexandria. The heat would be 1.24 eV on N, 2.31 eV on Sr2 and 2.34 eV on Sr1. At saturation the heat on Au is 0.94 eV, with chemical potentials, counted from the elements at 0 K, of −0.38 eV for Cu and −0.93 eV for Au, in equilibrium with solid SrAu from the Materials Project, solid SrN from the Materials Project, solid Sr₆Cu₃N₅ from the Materials Project and solid Sr₈AuN₄ from Alexandria. That heat depends on how stable solid Sr₈AuN₄ really is, for which only a predicted structure was used. The higher the heat at saturation, the less dissolves.", "With the Cu on Au, relaxing moves the nearest atoms: 2 Au by 0.23 Å inwards; 7 Sr by 0.02 Å outwards on average. The Cu ends 0.20 Å off the site, and as nearest neighbours has 2 Au at 2.71 Å and 7 Sr at 3.15 to 3.52 Å. By the cell's stress and the host's bulk modulus, each atom of Cu would shrink the crystal by 0.6 Å³, or 3% of a mean atom's volume. The Cu has next to no moment.", "On N the Cu would change the volume by +19.6 Å³, ends 0.70 Å off the site, has next to no moment, and has 6 Sr at 2.77 to 3.17 Å and 2 Au at 3.01 Å. On Sr2 it would change the volume by −4.2 Å³, ends 1.08 Å off the site, has a moment of 0.27 μB, and has 2 N at 1.88 Å. On Sr1 it would change the volume by −10.4 Å³, ends 1.18 Å off the site, has a moment of 0.18 μB, and has 2 N at 1.87 Å.", "No site between the atoms was calculated. Each cell was relaxed again after the Cu had been pushed 0.3 Å off its place, so that no symmetry could hold it. That gained no more than 0.02 eV. A lower form may still have been missed. Zero-point motion and the entropy of vibrations are left out.", "Only the neutral solute was calculated. The host's bands only touch or overlap slightly, so the real crystal may have a gap, and a charged solute may then cost less.", "The remaining notes are on the crystal's structure and ground state.", "The ground state's bands, in r²SCAN, touch or overlap only slightly, and that functional can close a real gap."]}, "run_times": {"this_property": ["Choice of a supercell: 3 s on 16 vCPUs (AMD EPYC).", "r²SCAN single point, 3 runs (8 atoms, 216 k-points): 33 to 46 s each on 4 vCPUs (AMD EPYC), summing to 2.0 min.", "r²SCAN single point, 8 runs (72 atoms): from 44 s (8 k-points, spin-polarised) to 2.9 min (24 k-points, spin-polarised) on 16 vCPUs (AMD EPYC), summing to 12 min.", "r²SCAN relaxation in a fixed cell, 14 runs (72 atoms, 8 k-points): from 38 s (5 steps) to 3.3 min (spin-polarised, 6 steps) on 16 vCPUs (AMD EPYC), summing to 20 min.", "Together these used 8.6 vCPU-hours.", "Its runs, timed or not, include those on the perfect crystal, but not any shared ones behind its elements' energies and its competing phases."]}}